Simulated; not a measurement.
{"formula": "Zr0.75Y0.25IrSi", "space_group": "Pnma", "property": "random alloy", "of": {"alloy": "Zr1-xYxIrSi", "x": 0.25}, "method": {"name": "r²SCAN on a special quasirandom cell of 60 atoms, at 0 K and without the entropy of mixing", "program": "The DFT code, and icet 4.0 for the arrangement", "known_error": "We have no test on such alloys, and in our tests on eight alloys of two metals, the mixing energy missed the measured or fitted one by 17 meV per atom on average, and by 48 in Cu–Au."}, "caution": "Some of these results are doubtful; see the notes after them.", "values": {"mixing_energy_meV_per_atom": 18.8, "interaction_parameter_eV_per_shared_site": 0.301, "formation_energy_eV_per_atom": -1.167, "net_spin_moment_μB_per_atom": 0.0, "density_g_per_cm3": 10.45, "volume_Å3_per_atom": 16.47, "volume_above_vegards_law_percent": -0.1}, "structure": {"cell": {"a": 6.621, "b": 4.022, "c": 7.422}, "sites": [[{"Zr": 0.75, "Y": 0.25}, "4c", 0.0144, 0.25, 0.1838], ["Ir", "4c", 0.1533, 0.25, 0.5668], ["Si", "4c", 0.2844, 0.25, 0.8844]], "relaxed_in": "r²SCAN", "starting_structure": "one between the relaxed ZrIrSi and YIrSi, both begun in the structure of ZrIrSi, which is a calculated one from the Materials Project"}, "ground_state": {"method": "r²SCAN", "program": "dft", "energy_above_hull_meV_per_atom": 19}, "notes_on_the_results": {"notes": ["The mixing energy takes the end members on the cell's own k-points, and would be 18.6 meV per atom with them on their usual meshes. In our tests on small cells of metals, the k-points left errors of up to 4 meV per atom in the mixing energy.", "Neither end member was found to have moments, and the cell was started with parallel spins on Zr. Another cell, which was started without spin, gave a mixing energy of 18.8 meV per atom, at x = 0.25. No other start was tried, so a lower state may exist.", "The cell ended with next to no moment.", "The structure is the supercell's average, in ZrIrSi's symmetry, and the atoms lie up to 0.09 Å from its sites. A learned potential took the relaxation's first steps, and DFT finished it.", "The formation energy is relative to ω-Zr (lower in r²SCAN than its usual form), hcp Y (ferromagnetic in r²SCAN, unlike the real metal; the moments lower that metal by about 40 meV per Y atom), fcc Ir and diamond Si."]}, "run_times": {"this_property": ["The learned potential PET-MAD, first guess at the structure, which DFT may not use, 2 runs (12 atoms): 14 s each on 4 vCPUs (AMD EPYC).", "r²SCAN single point, 9 runs (12 atoms): from 10 s (168 k-points, light settings) to 35 s (168 k-points, spin-polarised, light settings) on 4 vCPUs (AMD EPYC), summing to 3.0 min.", "r²SCAN single point, 3 runs (spin-polarised, light settings): from 9 s (12 atoms, 168 k-points) to 22 s (24 atoms, 96 k-points) on 16 vCPUs (AMD EPYC), summing to 50 s.", "r²SCAN relaxation, 2 runs (12 atoms): 11 s (224 k-points, 6 steps) and 16 s (450 k-points, 5 steps) on 16 vCPUs (AMD EPYC).", "r²SCAN single point with band energies (12 atoms, 224 k-points, bands at 226 k-points): 11 s on 16 vCPUs (AMD EPYC).", "r²SCAN single point with density of states (12 atoms, 108 k-points, 864-point k-mesh for the density of states): 9 s on 16 vCPUs (AMD EPYC).", "r²SCAN+SOC single point with density of states (12 atoms, 108 k-points, 864-point k-mesh for the density of states): 29 s on 16 vCPUs (AMD EPYC).", "r²SCAN single point, 5 runs (12 atoms): from 12 s (160 k-points, light settings) to 25 s (400 k-points) on 4 vCPUs (AMD EPYC), summing to 92 s.", "r²SCAN single point, 4 runs: from 36 s (12 atoms, 600 k-points) to 3.2 min (60 atoms, 120 k-points) on 16 vCPUs (AMD EPYC), summing to 6.6 min.", "r²SCAN relaxation, 4 runs: from 11 s (12 atoms, 200 k-points, 6 steps) to 6.9 min (60 atoms, 48 k-points, spin-polarised, 5 steps) on 16 vCPUs (AMD EPYC), summing to 14 min.", "r²SCAN single point with band energies (12 atoms, 224 k-points, bands at 198 k-points): 11 s on 16 vCPUs (AMD EPYC).", "The learned potential PET-OMat, relaxations of the shaken end members, with the choice of their supercell (60 atoms): 27 s on 4 vCPUs (AMD EPYC).", "icet and the learned potential PET-OMat, search for a special quasirandom structure, and its relaxation to start DFT from (60 atoms): 31 s on 4 vCPUs (AMD EPYC).", "Together these used 6.5 vCPU-hours.", "Of these, the runs added for a random alloy's supercell (methods run: a learned potential, r²SCAN) used 6.4 vCPU-hours.", "A calculation may also rest on runs that weren't added for it.", "Its runs, timed or not, include those on its pure end members."]}}